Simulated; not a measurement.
{"material": "amorphous SiO₂/largely crystalline HfO₂ with an oxide layer of 75% Yb and 25% Ba", "family": "dipole layers between amorphous silica and largely crystalline hafnia", "design": {"dopant": "Ba", "codopant": "Yb", "share": 75}, "added_cations_1e14_per_cm2": {"Ba": 1.81, "Yb": 5.44}, "method": "Learned potentials made this structure. NEP89 quenched the two films, and PET-MAD relaxed them, and then, with every mass set to 25 u, melted the middle of the stack at 5000 K, held it at 3200 K for 4.5 ps, cooled it to 1400 K in 9 ps and then to 100 K, and relaxed it. r²SCAN in VASP at 420 eV (PAW, Γ point, dipole correction) then relaxed it for up to 12 steps, towards 0.12 eV/Å. Atoms tagged 0 stayed where the potentials put them, and those tagged 2 moved as one body. A threshold shift is the vacuum step of a blank, which is the same stack with a layer of HfO₂, less this stack's. The learned potential is poor for open 4f shells, so it melted Lu in place of Yb, and only the DFT relaxation tells the two apart. There Yb is trivalent, with its 4f electrons held in the core, so their levels are left out of the gap. Our DFT code has no PAW file of Eu, Gd or Yb with 4f in the core, so VASP calculated these cells. The undoped ones are our DFT code's.", "check_against_measurements": "This method missed its check: for six elements, differences between mean shifts were 0.32 V off, where 0.25 was allowed and predicting no change gives 0.44. That supports a large change's direction, and not its size. The other quantities are unchecked. No measured shift was compared for Ba. No measured shift was compared for Yb.", "limits": "There is no silicon channel, gate metal or fixed charge, and the layer was put at the interface by hand. The potentials have no explicit long-range electrostatics. PET-MAD's energies favour large dipoles more than r²SCAN's do, so it probably exaggerates differences between layers. The slab's free faces can set its gap. The melt's height is fixed by an assumed volume for each oxide, which the added thickness mostly repeats.", "note": "This is one small glass. Its step scatters from glass to glass by 0.6 to 1.2 V, depending on the layer, so only the mean of many is a prediction. A state's shares are of its weight inside VASP's PAW spheres, and another division would give other shares.", "zero_of_the_shifts": "The blank only adds HfO₂ to HfO₂, which should shift nothing, yet its vacuum step lies 0.26 ± 0.05 V from that of the stack with no layer, for an unknown cause. So the zero of these shifts is unsure by about that much, and those from the blank were mostly more negative than the measured ones.", "threshold_shift_of_all_cells_V": {"mean": -0.688, "standard_error": 0.084, "cells": 128, "mean_from_the_stack_with_no_layer": -0.423}, "r2SCAN": {"vacuum_step_hafnia_less_silica_eV": 1.284, "slab_gap_eV": 2.668, "highest_filled_state_shares": {"O": 0.96, "Si": 0.0, "Hf": 0.04, "Yb": 0.0, "Ba": 0.0}, "lowest_empty_state_shares": {"O": 0.59, "Si": 0.31, "Hf": 0.0, "Yb": 0.1, "Ba": 0.0}, "threshold_shift_V": -2.872, "largest_force_left_eV_per_angstrom": 0.589, "dopants": {"Ba": {"effective_coordination_number": 5.95, "oxygen_bond_angstrom": 2.699, "share_of_its_oxygens_on_Si": 0.08, "share_of_its_oxygens_on_Hf": 0.83}, "Yb": {"effective_coordination_number": 5.02, "oxygen_bond_angstrom": 2.174, "share_of_its_oxygens_on_Si": 0.55, "share_of_its_oxygens_on_Hf": 0.66}}, "Si_O_Si_bridges": 39, "oxygens_on_one_Si": 17, "O_O_bonds": 0}, "structure_from_the_learned_potentials": {"cell_angstrom": [10.5, 10.5, 29.0], "elements": "O Si O O Si O O O O O O O Si Si O O Si Si O O Si O O O O O O Si Si O Si Si O Si Si Si O Si O O O Si Si O O O O O Si Si O O Si Si O O O O O O Si O O O O Si O O O O Si O O O O Hf O O Hf O O O O O O O Hf O O O O O O Hf O O O O Hf O O O Hf Hf O O Hf Hf O O O O O O O O Hf O Hf O Hf Hf O Hf O Hf O Hf O Hf Hf O Hf O O Hf O Hf Hf O O Hf O Hf Yb O O O Yb O Yb Ba O Yb O O O O Ba Yb O Yb O", "tags": "1110101000100111000001001001111110110001010111110001001000010100101100101222221122111122212121221122121111222111111212221222212121112121222112111111111111111111111", "positions_angstrom": [[3.417, 5.244, 10.423], [2.983, 5.616, 12.043], [0.264, 3.441, 13.641], [10.174, 3.996, 5.217], [6.784, 9.203, 13.453], [6.128, 1.006, 5.695], [5.94, 10.238, 12.482], [4.032, 7.667, 8.318], [0.287, 7.834, 7.533], [8.171, 8.088, 7.883], [8.119, 9.805, 14.036], [9.475, 1.37, 5.608], [5.433, 10.312, 6.589], [3.187, 4.037, 9.458], [9.944, 8.772, 9.846], [1.123, 8.558, 12.002], [9.619, 8.668, 8.283], [2.504, 10.096, 6.851], [2.319, 4.42, 5.596], [2.261, 8.677, 6.049], [0.765, 8.012, 5.989], [6.336, 0.248, 16.412], [1.303, 0.606, 6.478], [10.314, 9.224, 5.378], [9.614, 6.891, 11.355], [5.412, 8.695, 6.272], [7.575, 3.194, 5.519], [5.241, 1.445, 16.552], [2.776, 8.598, 12.234], [5.606, 1.259, 10.203], [7.878, 6.872, 11.484], [9.502, 2.141, 10.229], [9.904, 3.775, 9.798], [4.936, 7.294, 7.014], [5.443, 1.186, 11.894], [10.274, 1.938, 13.206], [6.409, 2.52, 7.822], [6.594, 1.3, 8.883], [6.242, 6.45, 7.461], [2.753, 2.634, 9.863], [8.523, 5.543, 8.441], [0.374, 7.826, 10.779], [10.264, 0.127, 6.262], [8.11, 1.558, 9.524], [10.251, 8.548, 15.878], [3.057, 9.578, 13.416], [6.236, 2.425, 12.498], [7.142, 6.955, 10.028], [9.132, 2.937, 5.926], [0.816, 5.0, 5.849], [6.099, 10.469, 8.072], [1.666, 7.453, 9.75], [6.217, 2.586, 6.196], [9.75, 4.507, 8.315], [1.394, 5.582, 12.127], [9.269, 3.171, 7.53], [0.504, 5.069, 7.448], [4.152, 6.164, 6.138], [0.719, 6.55, 5.285], [3.258, 9.221, 10.707], [3.755, 4.588, 6.368], [7.793, 5.412, 12.18], [2.544, 9.824, 8.443], [3.454, 4.271, 7.932], [3.477, 7.161, 12.252], [7.463, 6.754, 8.454], [3.821, 1.319, 12.237], [0.28, 1.224, 9.998], [3.888, 0.28, 6.448], [4.923, 3.544, 5.87], [2.913, 8.435, 9.271], [9.679, 10.195, 7.725], [9.534, 0.38, 20.052], [2.9, 2.399, 21.763], [0.174, 2.391, 21.958], [4.304, 7.64, 22.253], [2.932, 0.642, 23.714], [8.184, 0.643, 23.714], [2.786, 0.96, 14.24], [1.804, 6.931, 15.489], [0.168, 5.887, 21.962], [8.178, 4.142, 23.728], [9.374, 7.826, 20.07], [5.796, 9.438, 18.714], [0.797, 7.634, 18.02], [0.767, 2.582, 18.72], [9.551, 4.138, 22.253], [2.928, 4.139, 23.723], [0.493, 0.636, 23.772], [8.904, 3.054, 17.11], [2.891, 5.885, 21.766], [8.836, 6.039, 17.651], [8.141, 5.885, 21.767], [5.104, 6.014, 19.161], [8.15, 2.401, 21.767], [0.174, 9.386, 21.954], [4.431, 0.721, 20.186], [8.417, 9.192, 18.002], [1.642, 2.39, 23.345], [8.18, 7.638, 23.718], [3.6, 5.62, 18.064], [5.739, 7.645, 23.783], [1.919, 8.541, 16.524], [5.756, 8.639, 16.712], [5.764, 2.867, 17.232], [1.919, 9.879, 18.697], [4.304, 4.142, 22.252], [6.892, 2.393, 23.35], [5.42, 9.39, 21.961], [4.542, 4.084, 20.067], [3.845, 8.709, 17.238], [9.668, 1.501, 14.646], [6.803, 4.771, 18.981], [9.395, 4.167, 20.034], [10.285, 0.449, 17.508], [0.489, 7.639, 23.778], [10.437, 3.389, 15.771], [5.744, 0.642, 23.775], [9.556, 7.636, 22.25], [5.737, 4.142, 23.782], [3.84, 9.485, 19.326], [4.31, 0.644, 22.249], [2.928, 7.638, 23.72], [6.888, 5.891, 23.353], [5.425, 2.394, 21.96], [5.411, 2.348, 19.325], [5.417, 5.893, 21.967], [7.471, 9.144, 19.75], [2.898, 9.389, 21.765], [8.34, 5.922, 19.6], [10.333, 6.538, 16.382], [2.089, 10.37, 15.744], [1.64, 9.386, 23.345], [9.516, 5.262, 14.96], [8.15, 9.389, 21.766], [9.298, 2.28, 19.044], [0.486, 4.137, 23.779], [9.561, 0.638, 22.248], [6.89, 9.39, 23.347], [5.978, 6.754, 17.299], [5.926, 8.546, 14.699], [1.636, 5.886, 23.349], [0.844, 4.796, 16.815], [10.362, 9.376, 18.834], [1.859, 1.273, 17.516], [9.326, 2.238, 11.888], [7.247, 1.74, 19.289], [6.201, 4.611, 15.038], [7.225, 4.593, 16.828], [4.131, 7.654, 20.084], [9.957, 5.169, 12.865], [1.649, 4.91, 19.475], [3.937, 4.724, 12.948], [6.047, 4.351, 13.083], [4.134, 1.178, 17.792], [6.826, 7.294, 19.885], [1.751, 2.421, 15.61], [7.233, 7.983, 12.4], [3.485, 4.85, 15.727], [2.146, 0.886, 10.844], [4.416, 1.657, 15.162], [8.929, 10.269, 15.882], [1.165, 1.16, 12.799]]}, "structure_after_r2SCAN": {"cell_angstrom": [10.5, 10.5, 29.0], "elements": "O Si O O Si O O O O O O O Si Si O O Si Si O O Si O O O O O O Si Si O Si Si O Si Si Si O Si O O O Si Si O O O O O Si Si O O Si Si O O O O O O Si O O O O Si O O O O Si O O O O Hf O O Hf O O O O O O O Hf O O O O O O Hf O O O O Hf O O O Hf Hf O O Hf Hf O O O O O O O O Hf O Hf O Hf Hf O Hf O Hf O Hf O Hf Hf O Hf O O Hf O Hf Hf O O Hf O Hf Yb O O O Yb O Yb Ba O Yb O O O O Ba Yb O Yb O", "tags": "1110101000100111000001001001111110110001010111110001001000010100101100101222221122111122212121221122121111222111111212221222212121112121222112111111111111111111111", "positions_angstrom": [[3.494, 5.265, 10.326], [2.954, 5.563, 11.923], [0.553, 3.436, 13.568], [10.174, 3.996, 5.217], [6.908, 9.208, 13.223], [6.128, 1.006, 5.695], [6.034, 10.152, 12.186], [4.032, 7.667, 8.318], [0.287, 7.834, 7.533], [8.171, 8.088, 7.883], [8.247, 9.88, 13.714], [9.475, 1.37, 5.608], [5.433, 10.312, 6.589], [3.177, 4.02, 9.446], [9.975, 8.718, 9.84], [1.151, 8.456, 11.962], [9.619, 8.668, 8.283], [2.504, 10.096, 6.851], [2.319, 4.42, 5.596], [2.261, 8.677, 6.049], [0.765, 8.012, 5.989], [6.584, 0.213, 16.051], [1.303, 0.606, 6.478], [10.314, 9.224, 5.378], [9.638, 6.752, 11.221], [5.412, 8.695, 6.272], [7.575, 3.194, 5.519], [5.556, 1.47, 16.143], [2.794, 8.519, 12.217], [5.528, 1.29, 10.09], [7.934, 6.778, 11.386], [9.528, 2.145, 10.209], [9.914, 3.785, 9.789], [4.936, 7.294, 7.014], [5.496, 1.127, 11.76], [10.481, 1.969, 13.158], [6.409, 2.52, 7.822], [6.594, 1.3, 8.883], [6.242, 6.45, 7.461], [2.668, 2.647, 9.857], [8.523, 5.543, 8.441], [0.411, 7.711, 10.744], [10.264, 0.127, 6.262], [8.098, 1.576, 9.555], [10.465, 8.499, 15.23], [3.109, 9.517, 13.369], [6.361, 2.34, 12.307], [7.087, 6.95, 9.992], [9.132, 2.937, 5.926], [0.816, 5.0, 5.849], [6.099, 10.469, 8.072], [1.682, 7.412, 9.672], [6.217, 2.586, 6.196], [9.75, 4.507, 8.315], [1.357, 5.545, 11.837], [9.269, 3.171, 7.53], [0.504, 5.069, 7.448], [4.152, 6.164, 6.138], [0.719, 6.55, 5.285], [3.271, 9.167, 10.686], [3.755, 4.588, 6.368], [7.803, 5.266, 11.934], [2.544, 9.824, 8.443], [3.454, 4.271, 7.932], [3.491, 7.078, 12.187], [7.463, 6.754, 8.454], [3.885, 1.252, 12.081], [0.276, 1.213, 9.922], [3.888, 0.28, 6.448], [4.923, 3.544, 5.87], [2.916, 8.411, 9.265], [9.679, 10.195, 7.725], [9.926, 0.516, 19.587], [3.322, 2.388, 21.253], [0.596, 2.38, 21.448], [4.726, 7.63, 21.743], [3.354, 0.631, 23.204], [8.606, 0.632, 23.205], [2.994, 1.056, 14.049], [2.021, 6.899, 14.872], [0.59, 5.876, 21.452], [8.6, 4.131, 23.219], [9.78, 7.765, 19.607], [6.023, 9.419, 18.311], [1.097, 7.759, 17.445], [0.801, 2.675, 17.868], [9.973, 4.127, 21.744], [3.35, 4.128, 23.214], [0.915, 0.625, 23.263], [8.997, 3.076, 16.86], [3.313, 5.874, 21.256], [9.132, 6.13, 17.204], [8.563, 5.874, 21.258], [5.442, 5.984, 18.747], [8.573, 2.39, 21.258], [0.596, 9.375, 21.444], [4.785, 0.694, 19.72], [8.704, 9.222, 17.635], [2.064, 2.379, 22.836], [8.603, 7.628, 23.209], [3.889, 5.604, 17.713], [6.161, 7.634, 23.273], [2.111, 8.521, 15.885], [5.849, 8.636, 16.399], [6.114, 2.873, 16.819], [2.19, 9.985, 18.64], [4.726, 4.131, 21.743], [7.315, 2.382, 22.84], [5.842, 9.379, 21.452], [4.909, 4.048, 19.594], [3.949, 8.662, 16.912], [9.849, 1.515, 14.56], [7.159, 4.801, 18.519], [9.752, 4.211, 19.578], [10.747, 0.178, 17.011], [0.911, 7.628, 23.268], [10.738, 3.294, 15.806], [6.166, 0.631, 23.266], [9.978, 7.626, 21.74], [6.159, 4.131, 23.272], [4.069, 9.432, 19.008], [4.732, 0.633, 21.74], [3.351, 7.628, 23.211], [7.31, 5.88, 22.844], [5.847, 2.383, 21.451], [5.687, 2.325, 18.866], [5.839, 5.882, 21.457], [7.713, 9.181, 19.303], [3.32, 9.378, 21.255], [8.652, 5.973, 19.136], [10.511, 6.541, 15.811], [2.484, 10.439, 15.552], [2.062, 9.375, 22.836], [9.49, 5.185, 14.672], [8.572, 9.378, 21.256], [9.384, 2.382, 18.772], [0.908, 4.126, 23.27], [9.983, 0.627, 21.738], [7.313, 9.38, 22.838], [6.224, 6.766, 16.903], [5.992, 8.581, 14.408], [2.059, 5.875, 22.84], [1.1, 4.942, 16.386], [10.737, 9.362, 18.504], [2.179, 1.187, 17.268], [9.478, 2.376, 11.868], [7.509, 1.629, 18.881], [6.266, 4.668, 14.67], [7.523, 4.695, 16.332], [4.486, 7.601, 19.647], [9.96, 4.881, 12.6], [1.877, 5.091, 18.985], [3.855, 4.553, 12.758], [6.02, 4.286, 12.768], [4.42, 1.26, 17.371], [7.16, 7.315, 19.447], [2.105, 2.41, 15.374], [7.373, 7.893, 12.322], [3.652, 4.82, 15.427], [2.167, 0.82, 10.74], [4.749, 1.674, 14.741], [9.114, 10.205, 15.6], [1.273, 1.108, 12.658]]}, "run_times": ["melt and quench of 2 cells with the learned potential PET-MAD, 64 runs (163 atoms): 3,443 to 9,035 s each on 4 vCPUs (AMD EPYC, Intel Xeon).", "r²SCAN relaxation in VASP, 128 runs (163 atoms): 1,469 to 5,126 s each on 16 vCPUs (AMD EPYC, Intel Xeon).", "HSE06 single point in VASP, 4 runs (163 atoms): 1,320 to 2,649 s each on 16 vCPUs (AMD EPYC, Intel Xeon)."]}